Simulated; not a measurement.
{"property": "migration barrier of a dopant or an impurity", "host": "Sc2O3", "host_structure": "bixbyite", "guest": "Ar", "defect": "interstitial Ar", "charge": 0, "unpaired_electrons": 0, "choice_of_charge": "Only this charge was tried. It needn't be the stable one at a given Fermi level.", "definition": "The highest point of the lowest path that was found on which the guest can travel without end in at least one direction, counted from the defect's lowest form (a form is a relaxed local minimum), at a fixed charge and spin. As for diffusion in equilibrium, the path needn't pass through that form, though a guest that starts there has to get out of it first. The guest may take a host atom's site while that atom stays beside it (within 3.3 Å for the lowest form, unless the path has a lower one, and about 4.7 Å on the way, or 0.3 Å more in the larger cell). It leaves out the energy to form the defect, and any trapping at others.", "method": "Plane-wave PAW DFT in our DFT code, on the host's r²SCAN lattice, with the supercell fixed and all atoms free. Forms were relaxed from many starts and joined by climbing-image elastic bands, in r²SCAN at 420 eV, in 80 sites with one mean-value k-point. The search then went on from its low forms and hops in 320 sites with the Γ point. In all it took 84 relaxations and 47 bands in r²SCAN. r²SCAN's barrier is from single points on the deciding structures, at 520 eV with one mean-value k-point. HSE06's adds to each of those the change from r²SCAN to HSE06 in the 80-site cell, where both relaxed the forms and the bands. HSE06 had no search of its own. The barrier has no spin polarisation. Single points at 420 eV, with the searches' k-points, then tested the lowest form and the highest saddle against r²SCAN's triplet and, if that lay under 2.5 eV above, against a start with opposite spins. Warnings about magnetism can come from those. There is no zero-point, thermal, spin–orbit or added dispersion term.", "known_errors": "Against measured barriers of interstitials, r²SCAN missed 13 in covalent semiconductors, mostly silicon, by 0.11 eV on average (at worst 0.75 too low); 5 of H, Li and He in TiO₂, SnO₂ and In₂O₃ by 0.42 eV on average (at worst 1.15 too low); and 10 loosely measured ones, most in nitrides, by 0.43 eV on average (at worst 1.15 too low). HSE06 did about as well. None was of a halogen or in HfO₂, ZrO₂ or Al₂O₃, and a measured barrier can include trapping or be along a harder direction. The search can miss a lower form or path. A second one, with other random starts and twice the effort, moved 3 of 97 barriers by over 0.1 eV. VASP, on the same structures, came within 0.02 eV of 18 r²SCAN barriers of closed-shell defects in hosts with a gap, on average, and 0.11 at worst.", "migration_barrier_eV": {"r2SCAN": 2.49, "HSE06": 2.58}, "r2SCAN_barrier_is_for_travel": "in all three dimensions", "directions": {"about": "These are r²SCAN's as relaxed, and those by extent count from form A. Directions and planes are in the conventional cell, and stand for their equivalents, which together may span more dimensions than one path does. All but the lowest had a lighter search, and so are upper bounds.", "r2SCAN_barriers_by_extent_of_travel_eV": {"in all three dimensions": 2.49}}, "path": {"about": "Structures and energies here are r²SCAN's as relaxed, before the final single points, and energies count from form A. A letter stands for all of a form's copies by symmetry, and a hop may be taken either way. Up to five of the lowest forms are listed, with those on the path. Other atoms than those named may lie well off their sites.", "forms": {"A": {"r2SCAN_energy_eV": 0.0, "is": "Ar between the sites. Nearest to the guest are 3 O at 2.44 to 2.45 Å, 3 Sc at 2.45 Å, 3 O at 2.72 Å, 1 Sc at 2.93 Å and 3 O at 2.97 Å."}, "B": {"r2SCAN_energy_eV": 0.59, "is": "Ar 0.8 Å from a site of O, with a displaced O atom 2.6 Å from it. Nearest to the guest are 2 Sc at 2.35 to 2.38 Å, 8 O at 2.57 to 2.90 Å and 1 Sc at 2.68 Å."}, "C": {"r2SCAN_energy_eV": 0.71, "is": "Ar between the sites, with a displaced O atom 2.7 Å from it. Nearest to the guest are 2 Sc at 2.36 to 2.37 Å, 7 O at 2.62 to 2.75 Å and 1 Sc at 2.93 Å."}, "D": {"r2SCAN_energy_eV": 1.88, "is": "Ar 0.9 Å from a site of O, with a displaced O atom 2.7 Å from it. Nearest to the guest are 2 Sc at 2.49 to 2.59 Å, 8 O at 2.52 to 3.04 Å and at least 2 Sc at 2.84 to 2.89 Å."}}, "hops": [{"hop": 1, "between": ["A", "B"], "largest_moves": "O by 2.0 Å and Ar by 1.9 Å", "r2SCAN_energies_along_it_eV": [0.0, 0.13, 0.44, 0.65, 0.83, 1.05, 0.84, 0.59]}, {"hop": 2, "between": ["A", "B"], "largest_moves": "Ar by 4.2 Å and O by 2.0 Å", "r2SCAN_energies_along_it_eV": [0.0, 0.27, 1.36, 2.22, 2.49, 2.3, 1.99, 1.94, 1.77, 1.04, 0.59], "is_the_highest": true}], "a_sequence_of_hops_that_repeats": [1, 2], "at_the_highest_saddle": "Nearest to the guest are 1 O at 2.36 Å, 1 Sc at 2.41 Å, 4 O at 2.59 to 2.70 Å and 2 Sc at 2.77 to 2.92 Å."}, "r2SCAN_as_relaxed_by_sites_in_the_supercell_eV": {"80": 2.68, "320": 2.49, "80, for the larger cell's form and saddle": 2.75}, "structures": {"about": "The cells are the host's r²SCAN ones. The atoms are those within 4.5 Å of the guest, in Å from it, as r²SCAN relaxed them. The saddle needn't lie beside the lowest form.", "space_group": "Ia-3 (206)", "conventional_cell_ang": [[9.835, 0.0, 0.0], [0.0, 9.835, 0.0], [0.0, 0.0, 9.835]], "supercell_ang": [[-9.835, 9.835, 9.835], [9.835, -9.835, 9.835], [9.835, 9.835, -9.835]], "lowest_form": ["Ar 0.00 0.00 0.00", "O -0.27 2.16 1.11", "O -1.11 -0.26 -2.16", "O 2.16 -1.11 0.26", "Sc 1.17 0.96 1.93", "Sc -1.93 1.17 -0.96", "Sc 0.96 -1.93 -1.18", "O -0.27 -2.68 0.37", "O -0.38 -0.27 2.68", "O -2.68 -0.37 0.27", "Sc -1.69 -1.69 1.69", "O 2.30 1.85 0.38", "O 1.85 -0.38 -2.30", "O -0.38 2.30 -1.85", "Sc 3.26 0.34 -0.74", "Sc 0.74 3.26 -0.34", "Sc 0.34 0.74 -3.26", "O 2.32 -0.36 3.09", "O -3.09 2.32 0.36", "O -0.36 -3.09 -2.32", "Sc 3.32 -1.70 1.72", "Sc -1.70 -1.72 -3.32", "Sc -1.72 3.32 1.70", "Sc 0.79 -1.67 3.79", "Sc -1.68 -3.79 -0.79", "Sc -3.79 0.79 1.68", "O -0.74 -2.96 3.06", "O -2.96 -3.06 0.74", "O -3.06 -0.74 2.96", "O 2.40 -3.08 -1.93", "O 1.93 2.40 3.08", "O -3.08 1.93 -2.40", "Sc 0.45 -4.14 1.68", "Sc -1.69 0.45 4.14", "Sc -4.14 -1.68 -0.45"], "highest_saddle": ["Ar 0.00 0.00 0.00", "O 1.03 1.48 1.53", "Sc -1.20 -1.48 -1.48", "O -2.12 0.32 -1.46", "O 1.07 -2.03 1.27", "O 0.22 -0.05 -2.63", "O -1.84 -1.92 0.45", "Sc 1.99 1.92 -0.10", "Sc 1.90 -0.32 2.19", "O 0.53 -2.53 -1.74", "Sc -0.74 1.67 -2.57", "Sc -0.56 1.81 2.60", "O -1.68 2.58 0.97", "O 0.56 2.92 -1.27", "O 3.18 0.36 0.60", "Sc -3.14 1.73 -0.36", "Sc 1.80 -1.20 -2.89", "Sc -0.55 -3.15 1.75", "Sc 1.87 -3.14 -0.27", "O 3.12 -1.77 -1.29", "O 0.56 0.34 3.76", "O -2.12 0.43 3.19", "Sc -3.06 -1.09 2.10", "O -2.18 3.03 -1.70", "O -4.02 0.42 1.04", "Sc -0.95 4.11 -0.32", "O -1.68 -2.24 3.25", "Sc -3.37 -0.31 -2.93", "O 2.99 3.14 1.14", "O -1.99 -1.86 -3.57"]}, "warnings_in_any_run_including_those_set_aside": {"cutoff_below_recommended": "The cutoff of 420 eV is below the recommended 510 eV.", "neb_end_point": "The first end point is at least 0.617 eV higher than another geometry on the same side of the energy maximum, so the barrier from this end point is underestimated.", "lost_moment": "An atom or the cell lost its initial magnetic moment."}, "run_times": ["a first look at one charge, with several r²SCAN relaxations side by side, in our DFT code (81 atoms): 185 s on 16 vCPUs (AMD EPYC).", "a stretch of the search, which is many r²SCAN relaxations and elastic bands, in our DFT code, 3 runs (81 to 321 atoms): 2,120 to 6,281 s each on 16 vCPUs (AMD EPYC).", "r²SCAN single point, in our DFT code, 2 runs (81 atoms): 18 to 19 s each on 16 vCPUs (AMD EPYC).", "r²SCAN single point, at the higher cutoff and on the finer mesh, in our DFT code, 2 runs (321 atoms): 150 to 180 s each on 16 vCPUs (AMD EPYC).", "relaxations in r²SCAN and then in HSE06, in our DFT code (81 atoms): 89 s on 16 vCPUs (AMD EPYC).", "elastic bands in r²SCAN and then in HSE06, with their ends' relaxations, in our DFT code (81 atoms): 498 s on 16 vCPUs (AMD EPYC).", "HSE06 single point, in our DFT code (81 atoms): 68 s on 16 vCPUs (AMD EPYC).", "r²SCAN single points that test a closed shell against spin-polarised states, in our DFT code, 3 runs (81 to 321 atoms): 44 to 390 s each on 16 vCPUs (AMD EPYC)."]}